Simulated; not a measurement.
{"formula": "LaTiTeO6", "space_group": "P312", "property": "relaxed structure and formation energy", "method": {"name": "r²SCAN", "program": "dft", "known_error": "On oxides and halides in our tests, it missed measured formation enthalpies by 0.07 eV per atom and volumes by 1% on average. Its competing phases and elements may have used any of our builds. Put on one zero, their energies agreed within 0.13 meV per atom in nine of ten, but about one magnetic run in fifty ended in another state."}, "notes": ["A learned potential took the relaxation's first steps, and DFT finished it. No distortion of lower symmetry was looked for, except any that an order of spins or orbitals brings, so the crystal may be unstable against one.", "The values with spin–orbit coupling rest on a further run, with no atom moved and the spins started along c. All the others leave it out.", "The hull is built from a list of measured and predicted phases of these elements, in the same method. Most of those were relaxed by a learned potential and then loosely by DFT, which in a few left the potential's cell as it was.", "In our tests the cohesive energies of 22 transition metals missed by 0.4 eV per atom on average, and a compound carries its elements' errors in proportion.", "Our list of phases has no other structure of this formula, so none was compared.", "The relaxed crystal is itself among the listed phases, one from the Materials Project.", "Without a U, r²SCAN can turn an insulating oxide or halide with moments into a metal.", "r²SCAN can give a metal moments that are too large, or that the real one lacks, and can choose the wrong order."], "caution": "Some of these results are doubtful; see the notes after them.", "structure": {"cell": {"a": 5.293, "c": 5.161}, "sites": [["La", "1a", 0, 0, 0], ["Ti", "1d", "1/3", "2/3", 0.5], ["Te", "1f", "2/3", "1/3", 0.5], ["O", "6l", 0.0039, 0.3735, 0.2879]], "relaxed_in": "r²SCAN", "before_relaxation": {"source": "a calculated one from the Alexandria database", "space_group": "P312", "cell": {"a": 5.341, "c": 5.184}, "sites": [["La", "1a", 0, 0, 0], ["Ti", "1d", "1/3", "2/3", 0.5], ["Te", "1f", "2/3", "1/3", 0.5], ["O", "6l", 0.0065, 0.3745, 0.2857]]}}, "values": {"formation_energy_eV_per_atom": -2.548, "energy_above_hull_meV_per_atom": 112, "cohesive_energy_eV_per_atom": 5.65, "band_gap_eV": 0.0, "states_at_fermi_level_per_eV_per_atom": 0.18, "unenhanced_sommerfeld_coefficient_mJ_per_K2_per_mol_of_atoms": 0.41, "density_g_per_cm3": 5.44, "volume_Å3_per_atom": 13.91, "magnetic_order": "antiferromagnetic", "kind_of_order_is_decided_in_this_method": true, "net_moment_μB_per_formula_unit": 0.0, "formation_energy_with_spin_orbit_eV_per_atom": -2.54, "band_gap_with_spin_orbit_eV": 0.0, "states_at_fermi_level_with_spin_orbit_per_eV_per_atom": 0.17, "dimensions_of_bonding": 3, "is_polar": false, "nearest_neighbours_Å": {"Ti–O": 1.99, "Te–O": 2.01, "La–O": 2.46}, "neighbours": {"La": "6 O at 2.46 Å [LaO₆ octahedron]", "Ti": "6 O at 1.99 Å [TiO₆ octahedron, angles 81 to 95°]", "Te": "6 O at 2.01 Å [TeO₆ octahedron, angles 80 to 95°]", "O": "1 Ti at 1.99 Å, 1 Te at 2.01 Å (Ti–O–Te 100°) and 1 La at 2.46 Å"}, "shortest_distances_of_other_pairs_Å": {"La–Ti": 4.0}, "lowest_mixture_of_other_formulas": [{"formula": "La2TeO6", "space_group": "P2_12_12_1", "share_of_atoms": 0.5, "formation_energy_eV_per_atom": -2.741, "structure_is_from": "the Materials Project"}, {"formula": "TiO2", "space_group": "I4_1/amd", "share_of_atoms": 0.278, "formation_energy_eV_per_atom": -3.326, "structure_is_from": "the Materials Project"}, {"formula": "TiTe3O8", "space_group": "Ia-3", "share_of_atoms": 0.222, "formation_energy_eV_per_atom": -1.645, "structure_is_from": "the Materials Project"}], "energy_above_that_mixture_meV_per_atom": 112}, "notes_on_the_results": {"notes": ["The states at the Fermi level are averaged over about 0.1 eV. Its bands overlap so little that this average may be what gives it most of them, so they and the Sommerfeld coefficient are only rough.", "Through its 6 O, La shares corners with 6 Ti and 6 Te. Through its 6 O, Ti shares edges with 3 Te, and corners with 6 La. Through its 6 O, Te shares edges with 3 Ti, and corners with 6 La.", "The formation energy is relative to double hcp La, ω-Ti (lower in r²SCAN than its usual form), trigonal Te and O₂ molecules.", "The TiO₂ in the mixture lies 14 meV per atom below its usual form, which is in space group P4_2/mnm (COD 9001681).", "Any gap is under 0.05 eV, as the valence and conduction bands touch or nearly do.", "With spin–orbit coupling it has no gap, as the valence and conduction bands touch. Without it there is none, as they touch."]}, "run_times": {"relaxation_and_ground_state": ["The learned potential PET-MAD, first guess at the structure, which DFT may not use (9 atoms): 9 s on 4 vCPUs (Intel Xeon).", "r²SCAN single point, 10 runs: from 10 s (9 atoms, 7×7×7 k-mesh, light settings) to 21 s (9 atoms, 300 k-points, spin-polarised, light settings) on 4 vCPUs (AMD EPYC), summing to 2.6 min.", "r²SCAN single point, 8 runs (spin-polarised): from 7 s (18 atoms, 150 k-points, light settings) to 27 s (9 atoms, 10×10×10 k-mesh) on 16 vCPUs (AMD EPYC), summing to 1.9 min.", "r²SCAN relaxation, 4 runs (spin-polarised): from 15 s (9 atoms, 7×7×7 k-mesh, 6 steps) to 44 s (18 atoms, 160 k-points, 9 steps) on 16 vCPUs (AMD EPYC), summing to 2.1 min.", "r²SCAN single point with band energies, 3 runs (18 atoms, 500 k-points, spin-polarised): from 22 s (bands at 15 k-points) to 66 s (bands at 377 k-points) on 16 vCPUs (AMD EPYC), summing to 2.2 min.", "r²SCAN single point with density of states (18 atoms, 75 k-points, 600-point k-mesh for the density of states, spin-polarised): 21 s on 16 vCPUs (AMD EPYC).", "r²SCAN+SOC single point with density of states (18 atoms, 75 k-points, 600-point k-mesh for the density of states): 1.8 min on 16 vCPUs (AMD EPYC).", "r²SCAN+SOC single point with band energies (18 atoms, 75 k-points, bands at 11 k-points): 59 s on 16 vCPUs (AMD EPYC).", "Together these used 2.7 vCPU-hours."]}}